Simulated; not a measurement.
{"formula": "Cr2ZrTe4", "space_group": "C2/m", "property": "electric field gradients and quadrupole couplings", "method": {"name": "r²SCAN+rVV10", "program": "dft", "known_error": "In our tests on 74 crystals, none a known magnet or with a U, 83 quadrupole couplings lay typically 10% from the measured ones, but small ones can be far off, and in four salts with nearly degenerate d orbitals Fe's Mössbauer splittings were mostly 1.6 to 3 times too large."}, "notes": ["The gradients are for atoms at rest. Vzz is the tensor's principal value of largest size. A coupling is the size of eQVzz/h, for the isotope's tabulated quadrupole moment Q (Stone, IAEA, INDC(NDS)-0833, 2021). A site's number counts its element's sites in the structure's order.", "Spin–orbit coupling is left out, which can move the gradients at and beside Te. In our tests it moved some heavy elements' by next to nothing, and Bi's in Bi₂Se₃ by over half.", "The gradients are those of the magnetic state, whose order, uneven filling of the orbitals or slight distortion can give a site a gradient or an asymmetry that the structure's symmetry forbids. Where it makes a site's atoms differ, the largest is given. An NQR line leaves out the hyperfine field of that order, which would split it.", "The remaining notes are on the crystal's structure and ground state.", "r²SCAN+rVV10 can give a metal moments that are too large, or that the real one lacks, and can choose the wrong order.", "r²SCAN puts the magnetic metals Cr, Fe and Co too low in energy beside many of their compounds, so this crystal's energy above the hull may be too high."], "caution": "Some of these results are doubtful; see the notes after them.", "values": {"sites": {"Cr": {"Vzz_1e21_V_per_m2": 0.39, "asymmetry": 0.46, "Vzz_axis": "along b", "isotope": "53Cr", "quadrupole_coupling_size_MHz": 1.41, "highest_NQR_line_MHz": 0.729}, "Zr": {"Vzz_1e21_V_per_m2": 2.5, "asymmetry": 0.23, "isotope": "91Zr", "quadrupole_coupling_size_MHz": 10.6, "highest_NQR_line_MHz": 3.16}, "Te1": {"Vzz_1e21_V_per_m2": 4.27, "asymmetry": 0.45}, "Te2": {"Vzz_1e21_V_per_m2": -2.99, "asymmetry": 0.28}}}, "structure": {"cell": {"a": 14.764, "b": 3.978, "c": 7.104, "beta": 118.1}, "sites": [["Cr", "4i", 0.257, 0, 0.2767], ["Zr", "2a", 0, 0, 0], ["Te", "4i", 0.1261, 0, 0.4567], ["Te", "4i", 0.3641, 0, 0.0338]], "relaxed_in": "r²SCAN+rVV10", "starting_structure": "a calculated one from the Alexandria database"}, "ground_state": {"method": "r²SCAN+rVV10", "program": "dft", "energy_above_hull_meV_per_atom": 35, "magnetic_order": "ferromagnetic"}, "notes_on_the_results": {"notes": ["At Cr, a coarser mesh of k-points changes the gradient by 6%.", "By Löwdin's projections, Cr's d orbitals hold 4.87 electrons, and dxy + dx²−y² − (dxz + dyz)/2 − dz² is −0.01, with z along the axis of Vzz. These counts move charge from anions to cations, so they compare only between sites with like neighbours, and to about 0.03 electron. A positive imbalance makes Vzz more positive, but uneven p orbitals, which aren't counted, often outweigh it.", "At Zr, Te1 and Te2, a coarser mesh of k-points may change the gradient by up to a quarter, or by 0.04 × 10²¹ V/m² where it is small."]}, "run_times": {"this_property": ["r²SCAN+rVV10 single point with electric field gradients, 2 runs (7 atoms, spin-polarised): 60 s (1,080 k-points) and 2.7 min (2,304 k-points) on 16 vCPUs (AMD EPYC).", "r²SCAN+rVV10 single point (7 atoms, 512 k-points, spin-polarised): 41 s on 16 vCPUs (AMD EPYC).", "Together these used 70 vCPU-minutes."]}}